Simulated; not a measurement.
{"formula": "TlVO(SO4)2", "space_group": "P2_12_12_1", "property": "point defect", "of": {"defect": "Cr on V's site"}, "method": {"name": "HSE06 supercell at one k-point, with the atoms held where r²SCAN left them after a search in PBEsol, and corrected for its size", "program": "VASP 6.6.1, with our DFT code for the band gap and the permittivities, and pydefect 0.10.1 for the correction", "known_error": "Twelve levels of V to Ni in five semiconductors, none an oxide or halide, lay 0.2 eV too near the valence band on average and up to 0.75."}, "notes": ["Charges from +1 to −1 were calculated, in a supercell of 104 atoms whose images lie 9.9 Å apart. There, at one mean-value k-point, away from Γ, VASP relaxed 18 defect structures with PBEsol, and then, with r²SCAN, the best at each charge that the defect held. A relaxation stops, often at its first step in the second functional, once it is predicted to gain under 4 meV more in the first or 8 meV in the second, and that gain is counted. One that runs out of steps may have up to 50 meV left. The size correction (after Kumagai and Oba) uses a static permittivity of 7.6 to 19.0 by axis.", "Only the nearest neighbours are listed, so longer bonds may be left out.", "In such a compound of Tl and V, HSE06's gap may be too wide as well as too narrow, and the levels' depths err with it.", "The remaining notes are on the crystal's structure and ground state.", "The gap in r²SCAN is typically 20 to 30% too narrow, by our tests."], "caution": "Some of these results are doubtful; see the notes after them.", "structure": {"cell": {"a": 4.945, "b": 8.846, "c": 16.95}, "sites": [["Tl", "4a", 0.2254, 0.0865, 0.4446], ["V", "4a", 0.2471, 0.1692, 0.1918], ["S", "4a", 0.2436, 0.3755, 0.9255], ["S", "4a", 0.2467, 0.7706, 0.1991], ["O", "4a", 0.0214, 0.1928, 0.2855], ["O", "4a", 0.026, 0.9156, 0.6116], ["O", "4a", 0.0463, 0.3327, 0.7383], ["O", "4a", 0.0533, 0.5866, 0.3601], ["O", "4a", 0.2079, 0.2327, 0.6151], ["O", "4a", 0.2138, 0.5176, 0.4889], ["O", "4a", 0.2437, 0.336, 0.163], ["O", "4a", 0.2409, 0.7821, 0.445], ["O", "4a", 0.2459, 0.0828, 0.7371]], "relaxed_in": "r²SCAN", "starting_structure": "a calculated one from the Materials Cloud three-dimensional crystals database, as copied in the data set Massive Atomic Diversity"}, "values": {"host_band_gap_eV": 2.72, "stable_charges": [0], "further_charges_may_be_stable": true, "transition_levels": []}, "ground_state": {"method": "r²SCAN", "program": "our DFT code", "energy_above_hull_meV_per_atom": 0, "magnetic_order": "none"}, "notes_on_the_results": {"notes": ["VASP then ran HSE06 on four of the defect's structures and on the perfect cell, with the atoms held. Those are the states that were stable in r²SCAN or might become so, with any other spin that lay lowest in PBEsol but that neither of the two could hold, and the hybrid hasn't tested any other charge. The valence-band top is the perfect cell's highest level, moved by r²SCAN's step from its k-point to the true top, and the gap of 2.7 eV is HSE06's by our DFT code. These values leave out spin–orbit coupling, which hardly changes the ground state's gap.", "The defect is neutral at every Fermi level, with no level found in the gap. No positive state was found to be stable in the gap (though the crossing (+1/0) lies only 0.37 eV inside the valence band). No negative state was found to be stable in the gap (though the crossing (0/−1) lies only 0.38 eV inside the conduction band).", "Counting from the valence-band top, the study from r²SCAN's energies, in the same gap, has (+1/0) at 0.45 eV.", "At a charge of 0, with one unpaired electron and 74% of the atoms' spin on one Cr, it has 3 O at 1.54 to 1.89 Å, where V had 3 O at 1.55 to 1.90 Å.", "At a charge of −1 the run of a structure that isn't among the stable ones in r²SCAN didn't finish soundly, and is left out.", "At a charge of −1, HSE06 leaves a force of 1.6 eV/Å, net of any in the perfect cell, on an atom of a localised state that misses being stable by 0.38 eV, so that state might gain up to some tenths of an eV by relaxing.", "At a charge of −1 at least one starting structure didn't settle, or rearranged the whole cell, and is left out. Where Cr has a partly filled d or f shell, its levels are less sure, since its structures and spins come from semilocal functionals, and a hybrid too can misplace such a shell. At a charge of −1 a state with two unpaired electrons lay lowest in PBEsol, but had some of its charge in a band. So the one that was kept, with no unpaired electrons, may be an excited state, and that charge more stable than it seems."]}, "run_times": {"this_property": ["Our DFT code, r²SCAN single point (52 atoms, 12 k-points): 31 s on 4 vCPUs (AMD EPYC).", "Our DFT code, r²SCAN single point (52 atoms, 60 k-points): 28 s on 16 vCPUs (AMD EPYC).", "Our DFT code, HSE06 single point with band energies (52 atoms, 18 k-points, bands at 2 k-points): 5.9 min on 32 vCPUs (AMD EPYC).", "Our DFT code, r²SCAN single point with band energies (52 atoms, 30 k-points, bands at 4 k-points): 21 s on 16 vCPUs (AMD EPYC).", "Our DFT code, r²SCAN DFPT Γ-point phonons, permittivity and Born charges with their ground state (52 atoms, 24 k-points, further k-points of its own for the field's response): 8.4 min on 16 vCPUs (AMD EPYC).", "Our DFT code, r²SCAN DFPT Γ-point phonons with their ground state (52 atoms, 80 k-points): 15 min on 16 vCPUs (AMD EPYC).", "pydefect, finite-size charge corrections, 17 runs: 2 to 4 s each on 4 vCPUs, summing to 48 s.", "Its runs, timed or not, include those on the perfect crystal, and the semilocal search for the defect's structures."]}}